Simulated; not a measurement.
{"property": "formation energy and charge levels of a defect in a 2D semiconductor or insulator", "host": "monolayer MoS₂ (2H)", "formula": "MoS2", "defect": "an interstitial of Ni inside the layer", "symbol": "Ni_i", "series": ["Interstitials in monolayer MoS₂, with what is put in changing", "Monolayers with Ni as an interstitial, with the host changing", "Ni_i in monolayer MoS₂, with the biaxial strain changing"], "method": "Plane-wave PAW DFT in our DFT code, on a free-standing monolayer that repeats only in its plane, with no symmetry and no vibrations. r²SCAN+rVV10 made 84 rough relaxations in a cell of 48 sites at one k-point, from different sites, remade bonds, random moves and net spins, and from the lowest neutral shapes among 120 relaxations in the learned potential PET-MAD and in another. r²SCAN+rVV10 relaxed the lowest few at each charge in the main cell of 108 sites at Γ, and HSE06, which has no dispersion here, relaxed the lowest few of those, and each charge's shape at the next. r²SCAN+rVV10 also tried HSE06's lowest. rev-vdW-DF2 relaxed only r²SCAN+rVV10's lowest, or failing that HSE06's. Each of these three functionals has its own lattice, which is held. Forces were brought under 0.025 eV/Å. The charges from −2 to +2 were tried. The screened hybrid is a single point on HSE06's structure. It is r²SCAN with a share of exact exchange that follows the sheet's calculated screening, from 6% at short range to 100% at long range. Spin–orbit coupling is only in the values that name it, which are single points with any moment along the normal. Each listed charge's lowest state in the main cell was tested by our DFT code's search for lower electronic states. A charged cell is corrected to a lone defect by our own form of the dielectric-slab correction (after Komsa and others, Phys. Rev. X 4, 031044), with r²SCAN+rVV10's static polarisabilities and the far atoms' potentials.", "lab_check_and_known_error": "This kind missed its lab check for levels, sites and ionisation energies, and passed it for the type of doping. The levels were measured by tunnelling in Mo and W dichalcogenides on substrates, while these sheets are free, and are themselves uncertain by 0.1 to 0.35 eV. With spin–orbit shifts added, HSE06's one-electron levels missed 21 measured depths by 0.30 eV on average (14% of the gap, against a mark of 10%), mostly by being shallower, and ordered 87% of clearly different pairs rightly. Its charge transition levels missed 12 by 0.29 eV (15%), the screened hybrid's by 0.27 (14%), and both ordered only 55% rightly. HSE06 had the measured type of doping in 24 of 26 cases, and the site, shape or spin in 10 of 14, some of them measured on thicker crystals, and two hosts' ionisation energies missed by 3% on average. Before doubtful measurements were set aside those were 25 of 29, 10 of 15 and, for three hosts, 6%. No formation energy was checked against a measurement. In r²SCAN+rVV10, and mostly in Mo and W dichalcogenides, a cell about twice as large moved formation energies and levels by 0.02 eV on average (under 1% of the mean energy or gap), though a shallow carrier's can move by 0.2. In that functional VASP repeated 49 formation energies to 0.02 eV on average (0.7% of their mean size), and 99 levels to under 0.01 eV (0.3% of the gap). In 59 cases from across this kind, a search with three times the starts found an HSE06 state that was over 0.1 eV lower (4% of a typical gap) at 10 of 195 charges, by up to 0.85 eV, though at none in a Mo or W dichalcogenide.", "definitions": "A defect counts as named while its guests stay near their sites and no other atom leaves its own by most of a bond. Other defects of the same atoms, such as swaps, weren't searched in full. Charge transition levels are thermodynamic, between the lowest shapes and spins found at each charge, and include the weakly screened energy of charging a sheet in vacuum. Of the band gaps, only the screened hybrid's and G₀W₀'s have that energy too, so a level just beyond another method's edge (a negative depth) can be inside a free sheet's gap. The screened hybrid's depths can be a few tenths of an eV too large, as its gap is mostly wider than G₀W₀'s and lacks spin–orbit coupling. A substrate or a dielectric would narrow the gap, and make donors and acceptors shallower. A carrier spreads over the cell if its mean weight on the outer half of the atoms is over 60% of that on all. A charge that is only such a carrier isn't counted, and a method that doesn't hold a charge has no value for its levels. A defect that is positive at mid-gap acts as a donor, and one that is negative as an acceptor, while a neutral one may still be a deep trap. There two charges are given where a level lies within 0.1 eV, and a neutral defect's spread carrier counts as given up. The screening length is 2π times the in-plane polarisability. One-electron levels are Kohn–Sham eigenvalues above that method's valence band, aligned by the far atoms with no charge correction. They're among the ten bands on either side of the last filled one, less those that spread over the cell. Without spin or spin–orbit coupling each holds two electrons. HSE06's solid reservoirs have r²SCAN+rVV10's cells, which are scaled to its own minimum unless they hold layers, chains or molecules. In a limit that is rich in one of the host's elements, the monolayer sets the other's, and no further compound is considered. A method in which the monolayer is unstable against its elements has no such limits. Heights count from the bent sheet, and nearest atoms are in Å from the defect's middle, with z along the normal. Moments are Hirshfeld's. A small v is a vacancy.", "notes": ["The functionals differ over magnetic metals, and HSE06 suits them least, so formation energies from metallic Ni are less sure, though the levels don't rest on that. In HSE06, r²SCAN+rVV10 and rev-vdW-DF2 that metal has 0.9, 0.7 and 0.6 μB, and a cohesion of 3.4, 4.8 and 4.9 eV an atom.", "In HSE06 and r²SCAN+rVV10 neutral Ni_i is metastable, since the same atoms are lower as another defect, which is described at the end. No barrier between them was calculated, and no other neutral value is of that form.", "In HSE06 the level to the charge +2 lies well inside the valence band, and isn't listed.", "At the charge -1 the atoms ended in HSE06 as another defect than when neutral, or didn't settle, so the levels and the stable charges leave it out.", "At the charge -2, r²SCAN+rVV10 didn't hold a further electron at the defect."], "host_values": {"lattice_constants_Å": {"HSE06": [3.15], "r²SCAN+rVV10": [3.172], "rev-vdW-DF2": [3.17]}, "bonds_in_HSE06_Å": {"Mo–S": [2.39]}, "band_gap_eV": {"HSE06": 2.22, "screened hybrid": 2.75, "r²SCAN+rVV10": 1.77, "rev-vdW-DF2": 1.73, "r²SCAN+rVV10 with spin–orbit coupling": 1.73, "G₀W₀ from r²SCAN, on HSE06's structure": 2.49}, "valence_band_from_the_vacuum_eV": {"HSE06": -6.38, "screened hybrid": -6.66, "r²SCAN+rVV10": -6.16, "rev-vdW-DF2": -6.16, "r²SCAN+rVV10 with spin–orbit coupling": -6.12}, "static_screening_length_in_r²SCAN+rVV10_Å": 42.2, "formation_energy_eV_per_formula_unit": {"HSE06": -2.92, "r²SCAN+rVV10": -2.78, "rev-vdW-DF2": -2.68}}, "formation_energy_when_neutral_eV": {"caution": "Some of these results are doubtful; see the notes after them.", "from fcc Ni": {"HSE06": 6.96, "r²SCAN+rVV10": 6.53, "rev-vdW-DF2": 6.35}, "notes_on_the_results": {"caution": ["At the charge 0 the same atoms were 5.5 eV lower as another defect, in HSE06, which isn't counted."]}}, "energy_released_as_the_free_neutral_atom_joins_the_sheet_eV": {"HSE06": -3.59, "r²SCAN+rVV10": -1.68, "rev-vdW-DF2": -1.48}, "charge_with_the_Fermi_level_at_mid_gap": {"screened hybrid": "0", "rev-vdW-DF2": "0"}, "charges_stable_within_the_gap": {"HSE06": [1, 0], "screened hybrid": [1, 0]}, "charge_transition_levels": [{"transition": "(+1/0)", "caution": "Some of these results are doubtful; see the notes after them.", "from_the_vacuum_eV": {"HSE06": -6.01, "screened hybrid": -6.0, "r²SCAN+rVV10": -6.01, "rev-vdW-DF2": -6.09, "r²SCAN+rVV10 with spin–orbit coupling": -6.0}, "above_the_valence_band_eV": {"HSE06": 0.36, "screened hybrid": 0.66, "r²SCAN+rVV10": 0.15, "rev-vdW-DF2": 0.07, "r²SCAN+rVV10 with spin–orbit coupling": 0.12}, "below_the_conduction_band_eV": {"HSE06": 1.86, "screened hybrid": 2.09, "r²SCAN+rVV10": 1.61, "rev-vdW-DF2": 1.66, "r²SCAN+rVV10 with spin–orbit coupling": 1.61}, "notes_on_the_results": {"caution": ["At the charge +1 the same atoms were 5.1 eV lower as another defect, in r²SCAN+rVV10's rough search, which isn't counted. At the charge 0 the same atoms were 5.5 eV lower as another defect, in HSE06, which isn't counted."]}}], "agreement_of_the_methods": "HSE06, r²SCAN+rVV10 and rev-vdW-DF2 agree on the sign of the formation energy from the elements, and span 0.61 eV, or 9% of the largest. screened hybrid and rev-vdW-DF2 agree on its charge at mid-gap. From the vacuum, the 4 functionals' (+1/0) levels span 0.09 eV, or 4% of HSE06's gap.", "states": [{"charge": 1, "method": "HSE06", "net_spin_μB": 1, "structure": "One Ni lies in the sheet's middle plane, in a hollow, with 3 Mo at 1.97 and 2.38 (×2) Å and 2 S at 2.03 Å. Of the host's atoms, these have drawn together: Mo–Mo from 3.15 to 2.76 Å (×2). Of the host's atoms, these have drawn apart: Mo–S from 2.39 to 3.49 Å and Mo–S from 2.39 to 3.50 Å.", "largest_moments_μB": ["Mo 0.54", "Mo 0.18", "Mo 0.18", "Ni 0.09"], "Bader_charges_e": ["Ni -0.01"], "one_electron_levels_in_the_gap_eV": {"HSE06": ["1.60: up, empty, 49% on Mo, 38% on S, 13% on Ni", "1.69: up, empty, 59% on Mo, 33% on S, 8% on Ni", "1.90: up, empty, 67% on Mo, 26% on S, 7% on Ni", "2.01: up, empty, 54% on Mo, 28% on S, 18% on Ni", "1.00: down, empty, 60% on Mo, 29% on S, 11% on Ni", "1.70: down, empty, 59% on Mo, 33% on S, 8% on Ni", "1.90: down, empty, 64% on Mo, 22% on S, 13% on Ni", "2.21: down, empty, 53% on Mo, 40% on S, 7% on Ni"], "r²SCAN+rVV10 with spin–orbit coupling": ["0.51: empty", "1.14: empty", "1.20 (×2): empty", "1.34: empty", "1.40 (×2): empty", "1.57 (×2): empty"]}, "charge_correction_eV": 0.79, "nearest_atoms": ["Ni 0.00 0.00 0.00", "Mo -1.71 0.99 0.00", "S 0.92 -0.53 1.73", "S 0.92 -0.53 -1.73", "Mo 2.32 0.53 0.00", "Mo 0.70 -2.28 0.00", "S -2.91 -0.24 -1.61", "S -1.24 2.64 -1.61", "S -2.91 -0.24 1.61", "S -1.24 2.64 1.61", "Mo -2.66 -2.03 0.00", "Mo 0.43 3.32 0.00", "S 2.06 2.39 -1.53", "S -1.04 -2.98 -1.53", "S 2.06 2.39 1.53", "S -1.04 -2.98 1.53"]}, {"charge": 0, "method": "HSE06", "net_spin_μB": 0, "structure": "One Ni lies in the sheet's middle plane, in a hollow, with 3 Mo at 1.97 and 2.36 (×2) Å and 2 S at 2.03 Å. Of the host's atoms, these have drawn together: Mo–Mo from 3.15 to 2.79 Å (×2). Of the host's atoms, these have drawn apart: Mo–S from 2.39 to 3.47 Å (×2).", "Bader_charges_e": ["Ni -0.01"], "one_electron_levels_in_the_gap_eV": {"HSE06": ["0.40: filled, 65% on Mo, 27% on S, 8% on Ni", "1.92: empty, 61% on Mo, 32% on S, 7% on Ni", "2.05: empty, 69% on Mo, 22% on S, 9% on Ni", "2.15: empty, 47% on Mo, 43% on S, 10% on Ni"], "r²SCAN+rVV10 with spin–orbit coupling": ["0.43 (×2): filled", "1.40 (×2): empty", "1.56 (×2): empty", "1.63 (×2): empty"]}, "nearest_atoms": ["Ni 0.00 0.00 0.00", "Mo -1.70 0.99 0.01", "S 0.90 -0.51 1.75", "S 0.89 -0.51 -1.75", "Mo 0.68 -2.26 0.00", "Mo 2.30 0.55 0.00", "S -2.93 -0.21 -1.61", "S -2.93 -0.21 1.61", "S -1.28 2.65 -1.61", "S -1.28 2.65 1.62", "Mo -2.72 -1.98 0.00", "Mo 0.36 3.36 0.00", "S -1.07 -2.93 1.52", "S -1.07 -2.93 -1.52", "S 2.01 2.40 1.52", "S 2.01 2.40 -1.52"]}], "the_same_neutral_atoms_as_another_defect": {"lower_by_eV": {"HSE06": 5.47, "r²SCAN+rVV10": 4.96}, "method": "HSE06", "net_spin_μB": 0, "structure": "One Ni lies 0.98 Å beyond the sheet's outer plane of atoms, in line with a site of Mo along the normal, with 3 S at 2.11 Å and 1 Mo at 2.53 Å."}, "run_times": ["r²SCAN+rVV10 single point in our DFT code (48 atoms): 16 s on 4 vCPUs (AMD EPYC).", "r²SCAN+rVV10 rough relaxations of the search, up to eight in turn, in our DFT code, 20 runs (49 atoms): 46 to 1,755 s each on 4 vCPUs (AMD EPYC, Intel Xeon).", "relaxations with a learned potential, and not DFT (49 atoms): 4 s on one shared H100.", "relaxations with the learned potential PET-MAD, and not DFT (49 atoms): 149 s on 16 vCPUs (AMD EPYC).", "r²SCAN+rVV10 single point in our DFT code, 5 runs (108 to 109 atoms): 25 to 69 s each on 16 vCPUs (AMD EPYC).", "r²SCAN+rVV10 relaxation in our DFT code, 11 runs (109 atoms): 44 to 248 s each on 16 vCPUs (AMD EPYC, Intel Xeon).", "HSE06 single point in our DFT code (108 atoms): 13 s on one H200.", "HSE06 relaxation in our DFT code, 5 runs (109 atoms): 17 to 24 s each on one H200.", "HSE06 relaxation in our DFT code, 2 runs (109 atoms): 44 to 67 s each on one H100.", "HSE06 relaxation in our DFT code (109 atoms): 108 s on 16 vCPUs (AMD EPYC).", "r²SCAN+rVV10 search for a lower electronic state in our DFT code, 4 runs (109 atoms): 206 to 361 s each on 16 vCPUs (AMD EPYC).", "HSE06 search for a lower electronic state in our DFT code, 4 runs (109 atoms): 40 to 53 s each on one H200.", "screened hybrid single point in our DFT code (108 atoms): 22 s on one H200.", "screened hybrid single point with a search for a lower electronic state in our DFT code, 2 runs (109 atoms): 35 to 43 s each on one H200.", "rev-vdW-DF2 single point in our DFT code (108 atoms): 21 s on 16 vCPUs (AMD EPYC).", "rev-vdW-DF2 relaxation with a search for a lower electronic state in our DFT code, 3 runs (109 atoms): 76 to 185 s each on 16 vCPUs (AMD EPYC).", "r²SCAN+rVV10 spin–orbit single point in our DFT code (108 atoms): 10 s on one H200.", "r²SCAN+rVV10 spin–orbit single point with a search for a lower electronic state in our DFT code, 3 runs (109 atoms): 14 to 29 s each on one H200.", "screened hybrid single point with a search for a lower electronic state in our DFT code (109 atoms): 78 s on one H100."]}